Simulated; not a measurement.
{"property": "binding of a point defect to a dislocation", "host": "CdTe", "host_structure": "zinc-blende", "dislocation": "perfect screw dislocation", "burgers_vector": "1/2⟨110⟩, 4.64 Å long", "line": "⟨110⟩", "form": "shuffle set, in the middle of a six-membered ring (rings as seen along the line)", "defect": "F in place of Te", "series": ["Substitutes for Te, and its vacancy, at the perfect screw dislocation (shuffle set) in CdTe, by defect", "F in place of Te at the dislocations of CdTe, by dislocation"], "definition": "The defect's energy in the perfect crystal less that at its best place found at the core, each over the same cell without it, so that a positive value means attraction. The defect is defined by the atoms added and removed, and may take any shape. The main value has the Fermi level at the middle of each method's own gap, and on each side the charge that HSE06 makes stable there, among those found. The cores' own bands keep their filling.", "cell": "A periodic cell of 576 atoms, 18.5 Å long along the line, has two straight dislocations of opposite sign. Each lies 23 Å from the nearest other, and the cell was strained to cancel its mean stress, except along the line. They were begun undissociated, and the cell is too small for widely split partials. One dislocation takes the defect.", "method": "Plane-wave PAW DFT in our DFT code, at 0 K, with no vibrations or spin–orbit coupling. Every run has a cutoff of 330 eV (the middle of its fade, and below the program's default for many elements), with our DFT code's larger frozen core for Cd and Te, and Gaussian smearing of 0.01 eV. r²SCAN relaxed the structures, at its own lattice. The values in HSE06 and a dielectric-dependent r²SCAN hybrid (13.3% exact exchange, which is 1/ε∞ in r²SCAN) are single points on those. Each supercell's energy follows our DFT code's search for lower electronic states, magnetic ones included. The reference is a perfect supercell of 576 atoms with the same length along the line. Forces are under 0.02 eV/Å, at the k-point (¼, ¼, ¼). Charged cells have Kumagai and Oba's correction, with r²SCAN's static permittivity (a mean of 10.7), and the two cells are aligned by the potential at the atoms farthest from the cores. A charge counts only where our own test finds its carriers bound to the defect, and not spread through the cell or along a core. A carrier that only a hybrid's own relaxation would trap is missed.", "search": "At the core the learned potential PET-MAD made 57 relaxations, from unlike sites and from random leaps. At each charge of the main search another learned potential relaxed 37 starts. DFT relaxed 15 structures: the lowest of those and some sites picked for their strain or bonding, and at other charges its own lowest. The perfect crystal was searched likewise, with 13 in DFT.", "known_errors": "This kind of calculation missed its small check against measurements. In Si, r²SCAN binds neutral O 44% and neutral B 90% more strongly than measured, and neutral Au 53% more weakly, though measurements average over sites. A weaker check of sites, mostly against images of nitride alloys, passed with 9 of 10: in eight cases in GaN, AlN and diamond (four from one experiment) r²SCAN puts the solute on the observed side of the core, as its size alone would, and in GaN it picks the dislocation that gathers more Al, but not the one that gathers more Mg. Binding energies in other hosts, and the charge levels, are unchecked. In 15 repeats, a cell with 1.8 times the atoms changed r²SCAN's binding by 0.025 eV (3%) on average, and by up to 0.08 eV (20%) for a charged dopant in GaAs. In 5, a longer line changed it by 0.016 eV (1%) on average. In 29 random cases, two searches from different seeds, one twice as wide and neither with exchanges of atoms, gave main values within 0.05 eV in 25. For a vacancy and an interstitial in SiC they differed by 0.6 and 0.7 eV (19 and 66%). In 6 cases the energy at some charge differed by over 0.1 eV, so the other charges and the levels are less sure. On 67 bindings in 14 semiconductors, r²SCAN in VASP differed by 0.024 eV (2%) on average, and at most by 0.18 eV (43%), for Cu in InP. That leaves out five in which VASP ended in another spin state, and those in which it gave no value. In 58 tests of r²SCAN, PBEsol and RPBE on small cells, these settings gave forces within 0.5% of those at 600 eV with the default cores.", "charge": {"at_the_core": 1, "in_the_perfect_crystal": 1}, "binding_energy_eV": {"r²SCAN": 0.87, "HSE06": 0.82, "dielectric-dependent r²SCAN hybrid": 0.88}, "agreement": "All find attraction. They span 0.06 eV, or 7% of their mean size.", "by_charge": {"+1": {"r²SCAN at the core": "3 Cd at 2.31–2.38 Å, 0.0 μB", "r²SCAN in the perfect crystal": "2 Cd at 2.21 Å, 0.0 μB", "binding_eV": {"r²SCAN": 0.87, "HSE06": 0.82}}, "0": {"r²SCAN at the core": "leaves electrons in a band", "r²SCAN in the perfect crystal": "3 Cd at 2.37 Å, 0.9 μB, and metastable, as freeing carriers to a band gains 0.30 eV"}, "−1": {"r²SCAN at the core": "leaves electrons in a band", "r²SCAN in the perfect crystal": "2 Cd at 2.20 Å, 0.0 μB"}, "−3": {"r²SCAN at the core": "not calculated", "r²SCAN in the perfect crystal": "leaves electrons in a band"}}, "charge_levels": {"about": "Transitions between the charges that count, in eV above the perfect crystal's valence edge, so with no shallow, hydrogen-like ones. HSE06 has only the charges that r²SCAN makes stable, or nearly so, in or near its gap, at the core or in the crystal. The core's are given only within the window in which the clean core stays neutral, as judged by the clean array's bands and by opening a bond to trap two carriers. Here it's narrowed by a deeper trap, which separate runs found by relaxing a guest's charged form without the guest.", "r²SCAN": {"crystal's_gap": 1.17, "in_the_perfect_crystal": {"+1/−1": 1.07}, "window": [0.12, 1.07], "at_the_core": "none found", "binding_eV_with_the_Fermi_level_at_the_window's_ends": [0.87, 0.87]}, "HSE06": {"crystal's_gap": 1.52, "in_the_perfect_crystal": {"+1/−1": 1.46}, "window": [0.25, 1.41], "at_the_core": "none found", "binding_eV_with_the_Fermi_level_at_the_window's_ends": [0.82, 0.82]}}, "by_place": {"about": "r²SCAN's binding at each unlike place that it relaxed, with the charge +1 there and in the perfect crystal.", "columns": ["x from the core's middle (Å)", "y", "the clean site's volume (% over the crystal's)", "nearest atoms", "binding (eV)"], "rows": [[-0.8, -2.2, -1.4, "3 Cd at 2.31–2.38 Å", 0.87], [1.8, 2.1, -1.7, "2 Cd at 2.19–2.20 Å", 0.84], [-1.2, -2.4, -1.4, "2 Cd at 2.19–2.20 Å", 0.83], [3.6, -2.5, -2.9, "2 Cd at 2.19 Å", 0.71], [3.6, -2.5, -2.9, "2 Cd at 2.18–2.19 Å", 0.68], [4.3, 6.1, 0.7, "2 Cd at 2.20 Å", 0.19], [-13.9, 8.9, -0.1, "2 Cd at 2.20 Å", 0.08, "between the dislocations"]]}, "structures_in_r²SCAN": {"about": "Of the main states. Atoms are given in Å from the guest, with z along the line, and at the core y normal to {111}. The crystal's nearest neighbours are 2.84 Å apart. A Löwdin charge depends on its basis, and suits only a comparison of the two places.", "clean_core": {"period_ang": 4.64, "in_9.27_ang_of_line": {"rings_of_3_4_5_or_7_atoms": {}, "atoms_without_their_four_usual_neighbours": {}}, "shortest_and_longest_bonds_ang": {"Cd–Te": [2.8, 3.01]}, "least_and_greatest_bond_angle_deg": [89, 134]}, "at_the_core": {"ang_from_the_core's_middle": 2.4, "clean_site's_Voronoi_volume_percent_over_the_crystal's": -1.4, "clean_site's_neighbours": {"Cd": 4}, "electron's_potential_energy_at_the_clean_site_over_the_far_atoms'_eV": 0.03, "nearest_atoms": "3 Cd at 2.31–2.38 Å", "ang_off_its_site": 1.31, "host_atoms_that_moved_over_0.3_bonds": 1, "Lowdin_charge_e": -0.76, "moment_added_to_the_cell_muB": 0.0, "charge_correction_eV": 0.07, "atoms": ["F 0.00 0.00 0.00", "Cd -1.61 1.25 1.09", "Cd -0.29 -2.29 -0.57", "Cd 2.08 1.08 0.39", "Te -0.30 0.41 3.56", "Te 3.29 0.31 -2.08", "Te 1.00 -3.41 1.69", "Te -1.94 3.88 -0.12", "Te -4.33 0.40 0.87", "Te 0.85 -3.21 -2.99", "Te 3.63 0.24 2.60", "Te -2.98 -3.23 -1.00", "Te 1.94 3.85 1.35", "Cd -0.40 -2.42 3.92", "Cd 3.68 -2.57 2.21", "Cd 3.58 -2.50 -2.46", "Cd 0.63 4.98 -0.86"]}, "in_the_perfect_crystal": {"nearest_atoms": "2 Cd at 2.21 Å", "ang_off_its_site": 0.9, "host_atoms_that_moved_over_0.3_bonds": 0, "Lowdin_charge_e": -0.77, "moment_added_to_the_cell_muB": 0.0, "charge_correction_eV": 0.07, "atoms": ["F 0.00 0.00 0.00", "Cd -1.45 0.47 -1.60", "Cd 2.11 0.47 0.44", "Te -0.32 -0.53 -3.99", "Te 2.26 3.28 0.62", "Te -1.67 3.28 -1.65", "Te 3.61 -0.53 -1.73", "Cd -0.37 -3.99 0.63", "Cd -2.01 0.65 3.47", "Te 3.48 -0.49 2.80", "Te -4.17 -0.49 -1.60", "Cd 0.98 4.28 -1.71", "Cd 2.35 0.43 -4.08", "Te -1.70 3.34 2.95", "Te 1.01 -4.32 -1.75"]}}, "run_times": ["r²SCAN relaxation of the host alone in the dipole's cell, with a search for lower electronic states, in our DFT code (576 atoms): 68 s on one H100.", "a search of a defect's sites and shapes, with the learned potential PET-MAD, 2 runs (576 atoms): 193 to 236 s each on 16 vCPUs (AMD EPYC 9755).", "r²SCAN relaxation of the defect in the dipole's cell, with a search for lower electronic states, in our DFT code, 15 runs (576 atoms): 71 to 121 s each on one H100.", "relaxations with a learned potential, and not DFT, 7 runs (576 atoms): 3 to 13 s each on one shared H100.", "r²SCAN relaxation of the host after the guest has left, in the dipole's cell, with a search for lower electronic states, in our DFT code (576 atoms): 89 s on one H100.", "HSE06 single point of the defect in the dipole's cell, with a search for lower electronic states, in our DFT code (576 atoms): 166 s on one H100.", "HSE06 single point of the host alone in the dipole's cell, with a search for lower electronic states, in our DFT code (576 atoms): 155 s on one H100.", "r²SCAN relaxation of carriers that the clean core traps, in the dipole's cell, with a search for lower electronic states, in our DFT code (576 atoms): 76 s on one H100.", "r²SCAN relaxation of carriers that the clean core traps, in the dipole's cell, with a search for lower electronic states, in our DFT code (576 atoms): 81 s on one H200.", "dielectric-dependent r²SCAN hybrid single point of the defect in the dipole's cell, with a search for lower electronic states, in our DFT code (576 atoms): 248 s on one H100.", "dielectric-dependent r²SCAN hybrid single point of the host alone in the dipole's cell, with a search for lower electronic states, in our DFT code (576 atoms): 225 s on one H100.", "r²SCAN relaxation of the host alone in the perfect supercell, with a search for lower electronic states, in our DFT code (576 atoms): 61 s on one H100.", "r²SCAN relaxation of the defect in the perfect supercell, with a search for lower electronic states, in our DFT code, 13 runs (576 atoms): 72 to 186 s each on one H100.", "HSE06 single point of the defect in the perfect supercell, with a search for lower electronic states, in our DFT code, 2 runs (576 atoms): 173 to 190 s each on one H100.", "HSE06 single point of the host alone in the perfect supercell, with a search for lower electronic states, in our DFT code (576 atoms): 135 s on one H200.", "dielectric-dependent r²SCAN hybrid single point of the defect in the perfect supercell, with a search for lower electronic states, in our DFT code (576 atoms): 256 s on one H100.", "dielectric-dependent r²SCAN hybrid single point of the host alone in the perfect supercell, with a search for lower electronic states, in our DFT code (576 atoms): 201 s on one H200."]}